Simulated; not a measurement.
{"formula": "UCr6P4", "space_group": "P-6m2", "property": "altermagnetism and spin splitting", "method": {"name": "r²SCAN", "program": "dft", "known_error": "Its classing of a given order agreed with a second analysis for all 137 antiferromagnets in our tests, so it is as sure as the calculated order and structure."}, "notes": ["The values leave out spin–orbit coupling.", "The remaining notes are on the crystal's structure and ground state.", "r²SCAN puts the magnetic metals Cr, Fe and Co too low in energy beside many of their compounds, so one that has been made can seem unstable, most of all where that element is among its competing phases.", "A partly filled 5f shell has several states in r²SCAN, and a calculation can end in one that is up to 0.1 eV per atom above the lowest, with another gap and another ranking of the magnetic orders. In our tests, r²SCAN's volumes for metals with moments on uranium ran from 4% too small to 7% too large.", "The moments on uranium are the spins alone, without the orbital moment, which opposes the spin and is usually as large or larger. The real moments on uranium, and their order, may be quite different, and in many such metals they vanish.", "DFT can miss strong correlation in the 5f bands of uranium, so the real states at the Fermi level may be quite different.", "r²SCAN can give a metal moments that are too large, or that the real one lacks, and can choose the wrong order."], "caution": "The crystal's structure or ground state is in some doubt; see the notes after the results.", "values": {"is_altermagnet": false, "largest_spin_moment_within_a_sphere_μB": 2.44}, "structure": {"cell": {"a": 7.05, "c": 3.556}, "sites": [["U", "1a", 0, 0, 0], ["Cr", "3j", 0.5364, 0.4636, 0], ["Cr", "3k", 0.2042, 0.7958, 0.5], ["P", "1c", "1/3", "2/3", 0], ["P", "3k", 0.8149, 0.1851, 0.5]], "relaxed_in": "r²SCAN", "starting_structure": "a calculated one from the Materials Project"}, "ground_state": {"method": "r²SCAN", "program": "dft", "energy_above_hull_meV_per_atom": 23, "magnetic_order": "antiferromagnetic"}, "notes_on_the_results": {"notes": ["In the calculated order, spins are opposed in 2/3 of the Cr2–Cr2 pairs at 2.73 Å and in 2/3 of the Cr1–Cr1 pairs at 2.75 Å. An element's sites are numbered as they come in the structure. The real crystal's pattern can be another.", "It isn't an altermagnet, since a translation takes one spin's atoms to the other's, which makes the two spins' bands the same at every k-point. None of the orders that were searched is one.", "The remaining notes are on the crystal's structure and ground state.", "In its magnetic order, a distortion shifts atoms by up to 0.06 Å, which is averaged out in the structure that is given."]}}